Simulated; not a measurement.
{"formula": "ScMgZrCu", "space_group": "P4mm", "property": "relaxed structure and formation energy", "method": {"name": "r²SCAN", "program": "dft", "known_error": "On alloys and other crystals with few anions or none in our tests, it missed measured formation enthalpies by 0.05 eV per atom and volumes by 1.5% on average. Its competing phases and elements may have used any of our builds. Put on one zero, their energies agreed within 0.13 meV per atom in nine of ten, but about one magnetic run in fifty ended in another state."}, "notes": ["A learned potential took the relaxation's first steps, and DFT finished it. No distortion of lower symmetry was looked for, except any that an order of spins or orbitals brings, so the crystal may be unstable against one.", "The hull is built from a list of measured and predicted phases of these elements, in the same method. Most of those were relaxed by a learned potential and then loosely by DFT, which in a few left the potential's cell as it was.", "In our tests the cohesive energies of 22 transition metals missed by 0.4 eV per atom on average, and a compound carries its elements' errors in proportion.", "The states at the Fermi level are averaged over about 0.1 eV.", "Our list of phases has no other structure of this formula, so none was compared."], "caution": "Some of these results are doubtful; see the notes after them.", "structure": {"cell": {"a": 3.118, "c": 8.118}, "sites": [["Sc", "1a", 0, 0, 0], ["Mg", "1a", 0, 0, 0.4138], ["Zr", "1b", 0.5, 0.5, 0.7162], ["Cu", "1b", 0.5, 0.5, 0.2095]], "relaxed_in": "r²SCAN", "before_relaxation": {"source": "a calculated one from the Alexandria database", "space_group": "P4mm", "cell": {"a": 3.139, "c": 8.101}, "sites": [["Sc", "1a", 0, 0, 0], ["Mg", "1a", 0, 0, 0.4197], ["Zr", "1b", 0.5, 0.5, 0.7207], ["Cu", "1b", 0.5, 0.5, 0.2127]]}}, "values": {"formation_energy_eV_per_atom": -0.056, "energy_above_hull_meV_per_atom": 90, "cohesive_energy_eV_per_atom": 3.89, "band_gap_eV": 0.0, "states_at_fermi_level_per_eV_per_atom": 0.95, "unenhanced_sommerfeld_coefficient_mJ_per_K2_per_mol_of_atoms": 2.24, "density_g_per_cm3": 4.71, "volume_Å3_per_atom": 19.73, "magnetic_order": "ferromagnetic", "kind_of_order_is_decided_in_this_method": false, "net_moment_μB_per_formula_unit": 0.33, "dimensions_of_bonding": 3, "is_polar": true, "nearest_neighbours_Å": {"Mg–Cu": 2.76, "Sc–Cu": 2.78, "Zr–Zr": 3.12}, "neighbours": {"Sc": "4 Cu at 2.78 Å, 4 Sc at 3.12 Å and 4 Zr at 3.19 Å", "Mg": "4 Cu at 2.76 Å, 4 Mg at 3.12 Å and 4 Zr at 3.30 Å", "Zr": "4 Zr at 3.12 Å, 4 Sc at 3.19 Å and 4 Mg at 3.30 Å [cuboctahedron]", "Cu": "4 Mg at 2.76 Å, 4 Sc at 2.78 Å and 4 Cu at 3.12 Å [distorted cuboctahedron]"}, "shortest_distances_of_other_pairs_Å": {"Sc–Mg": 3.36}, "lowest_mixture_of_other_formulas": [{"formula": "Sc2MgCu2", "space_group": "P4/mbm", "share_of_atoms": 0.595, "formation_energy_eV_per_atom": -0.224, "structure_is_by_analogy": true}, {"formula": "MgZr", "space_group": "P4/nmm", "share_of_atoms": 0.262, "formation_energy_eV_per_atom": -0.023, "structure_is_from": "OQMD"}, {"formula": "ScZr8", "space_group": "P6/mmm", "share_of_atoms": 0.107, "formation_energy_eV_per_atom": -0.02, "structure_is_by_analogy": true}, {"formula": "Zr2Cu", "space_group": "I4/mmm", "share_of_atoms": 0.036, "formation_energy_eV_per_atom": -0.128, "structure_is_from": "the Materials Project"}], "energy_above_that_mixture_meV_per_atom": 90}, "notes_on_the_results": {"notes": ["The formation energy is relative to hcp Sc (ferromagnetic in r²SCAN, unlike the real metal; the moments lower that metal by about 40 meV per Sc atom), hcp Mg, ω-Zr (lower in r²SCAN than its usual form) and fcc Cu.", "The magnetic order is undecided, since the lowest states are too close to rank with confidence. DFT often gives a metal weak moments that the real one lacks, so this one's may not be real."]}, "run_times": {"relaxation_and_ground_state": ["The learned potential PET-MAD, first guess at the structure, which DFT may not use (4 atoms): 12 s on 4 vCPUs (AMD EPYC).", "r²SCAN single point, 9 runs: from 9 s (4 atoms, 384 k-points, light settings) to 84 s (8 atoms, 192 k-points, spin-polarised, light settings) on 4 vCPUs (AMD EPYC), summing to 4.2 min.", "r²SCAN relaxation, 2 runs (4 atoms, 486 k-points, spin-polarised): 36 s (7 steps) and 43 s (6 steps) on 4 vCPUs (AMD EPYC).", "r²SCAN relaxation, 2 runs (4 atoms, 2,700 k-points): 19 s (6 steps) and 31 s (spin-polarised, 4 steps) on 16 vCPUs.", "r²SCAN single point with band energies (4 atoms, 2,700 k-points, bands at 256 k-points, spin-polarised): 32 s on 16 vCPUs (AMD EPYC).", "Together these used 45 vCPU-minutes."]}}